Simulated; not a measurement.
{"fragment": "IrCp(CO)2", "formula": "IrC7H5O2", "covered_by": "NH*, 14 in the cell, or 7.7 a nm²", "abbreviations": {"Cp": "cyclopentadienyl, C5H5"}, "face": "Ir(211)", "about": "Part of a network of reactions for the thermal atomic layer deposition of Ir on itself. The slab was cut from the crystal at rev-vdW-DF2's lattice (a = 3.859 Å), and is 8.5 Å thick, with its lowest 50% of atoms held. It has (111) terraces three atoms wide, between (100) steps. In rev-vdW-DF2's tests of this slab with Cl, CO and an adatom, a finer k-mesh than the energies' moved an energy of adsorption by up to 0.008 eV (0.4%), a wider cell (where the site was the same) by 0.009 eV (0.5%), and more held layers by 0.02 eV (1.2%), where the percentages are of those energies' mean size.", "method": "Plane-wave PAW DFT in our DFT code. rev-vdW-DF2 made the structures and vibrations, from starts that learned potentials proposed, and r²SCAN+rVV10, optB88-vdW and RPBE are single points on those structures. optB88-vdW is close kin to rev-vdW-DF2, so their agreement shows little. RPBE has no dispersion, so it binds large fragments too weakly, to the slab and to each other. A star marks what is adsorbed. Energies are electronic, with no zero-point energy unless they say so. PET-MAD ran with D3 dispersion. The slab is Ir120, with its lowest 60 atoms held, in a cell of 1.82 nm² by 27.5 Å, with a dipole correction. Its k-mesh is 2×2 shifted for structures and 2×2 shifted for energies, which are extrapolated from a Gaussian smearing of 0.2 eV. Each energy had a search for lower electronic states. rev-vdW-DF2's also tested for a magnet, and the other methods have spin only where it found one. In a bond or a structure the slab's atoms are marked (s) and the layer's (l), and z is from the slab's highest atom under the layer alone. Atoms count as bonded within 1.22 times the sum of their covalent radii plus 0.1 Å, and hollows of different stacking aren't told apart. Wavenumbers are with the slab held still, so by the reduced mass the stretch of a bond to one of its atoms is too low, by up to about half where that atom is much the lighter. The layer is held still too, so the stretch of a heavy atom's bond to one of its light atoms can be several times too low. The layer's copies are spectators, and whatever the equation names is added to them. Every structure has that same count, which stay whole on the slab but are arranged anew, and its energy is taken against the layer alone, as its own search arranged it, which needn't be the lowest way. What is added can squeeze the spectators into the rest of a small cell, which can cost more than on a wide face at this coverage. Only a metal atom that is added, bare or in a complex, may bond to spectators, and not if one of its ligands is their like. Any other bond to one counts as another species, and so as another step. Whether such a layer would form, or last at a process's temperature, isn't tested here.", "the_layer_alone_in_rev-vdW-DF2": {"copies_by_their_bonds": {"N to 2 Ir": 7, "N to 3 Ir": 7}}, "known_errors": ["Against 9 binding energies of H, O and small molecules on Ru, Rh and Ir, derived from measurements, the mean absolute error was 0.33 eV (29% of the mean size) in rev-vdW-DF2, 0.49 (43%) in r²SCAN+rVV10, 0.33 (29%) in optB88-vdW and 0.29 (25%) in RPBE. In rev-vdW-DF2, all of them were too strong. RPBE's error is mostly that of NH₃ and two alkanes, which it binds too weakly or not at all. In rev-vdW-DF2, 7 differences between them of over 0.2 eV (0.61 on average) were 25% off, and 100% had the right sign. So rev-vdW-DF2 missed our pass mark (0.2 eV and 25%, with differences under 50% off and 85% right in sign). Trends between faces are barely tested. No measured case had a halogen, a precursor or a large ligand, or was on Mo or a compound.", "In all 26 whole reactions that were checked against tabulated enthalpies (of metal halides, carbonyls and RuO₄), all four methods put the way from the gaseous precursor to the film too far uphill, by a mean 1.6 to 1.9 eV a molecule (47% to 57% of the mean size). Their spread doesn't show this error, and how it's shared among the steps is unknown.", "That check is of clean faces. Among spectators only two values were checked, water's binding among O on Ru and CO's barrier to burning among O on Rh (with 0.44 of a layer, against the measured 0.5), and the mean absolute error was 0.18 eV (20% of the mean size) in rev-vdW-DF2, 0.33 (37%) in r²SCAN+rVV10, 0.18 (21%) in optB88-vdW and 0.27 (30%) in RPBE. These are too few for a pass.", "A lower arrangement may exist. A fragment that is no step's reactant has seldom had such a start.", "Of 161 random states and tops on covered faces, a search twice as long from another seed found one lower by over 0.1 eV for 29 (18%), by 1.12 eV at most, and only a higher one for 25. It found one for 1 of the 2 that had none.", "In 14 random cases with no spin in the narrower cells, VASP's r²SCAN+rVV10 gave the saddles' heights over their two ends within 0.008 eV of this program's on average (1.0% of their mean size), and 0.04 eV at worst."], "search": "The learned potential PET-MAD relaxed 56 starts, and then 64 changes to the lowest. The starts brought the free molecule down onto the layer or into a hole in it, or took its poses from the clean face, so a lower form may lie behind a barrier. Some were set aside, as two spectators came within bonding distance (1 start). Another learned potential relaxed the lowest again. DFT relaxed 4 of the proposed structures.", "reaction": "IrCp(CO)2(g) → IrCp(CO)2*", "its_energy_eV": {"covered": {"rev-vdW-DF2": -2.8, "r²SCAN+rVV10": -3.41, "optB88-vdW": -2.74, "RPBE": -0.18, "range": "3.23 eV, 142% of their mean size (0.67 eV without RPBE)", "signs": "agree"}, "clean": {"rev-vdW-DF2": -4.9, "r²SCAN+rVV10": -5.51, "optB88-vdW": -4.72, "RPBE": -2.63}}, "rise_from_the_clean_face_eV": {"rev-vdW-DF2": 2.09, "r²SCAN+rVV10": 2.1, "optB88-vdW": 1.98, "RPBE": 2.46, "range": "0.48 eV, 22% of their mean size (0.12 eV without RPBE)", "signs": "agree"}, "entrance": "PET-MAD pressed the molecule through the layer onto the slab and lifted it off in several ways, and DFT relaxed only the highest point of the lowest one or two, with the height of its centre held and springs that keep its bonds from stretching far, which can raise it. A point whose layer then moved by over 0.8 Å is passed over, so the easiest way in may be lower. It lay 2.7 Å from the slab, and at -0.09 eV against the free molecule in rev-vdW-DF2. So no clear barrier over the gas was seen, but the potential may hide one further in. In rev-vdW-DF2 it takes 0.8 eV/Å to hold it there, so it's on a steep slope, and the top lies elsewhere. The layer moved by up to 0.6 Å in that relaxation, so a point further in may lie higher.", "in_rev-vdW-DF2": {"bonded": "Ir to 5 Ir; C to 1 Ir (×3)", "bonded_on_the_clean_face": "Ir to 5 Ir; C to 1 Ir (×5)", "bonds_to_the_slab_Å": {"Ir1–Ir(s)": [2.73, 2.76, 2.79, 2.91, 2.93], "C4–Ir(s)": [2.14], "C6–Ir(s)": [2.14], "C12–Ir(s)": [2.02]}, "own_bonds_Å": {"Ir1–C2": 2.19, "C2–C4": 1.5, "C4–C6": 1.5, "C6–C8": 1.48, "C2–C10": 1.48, "C8–C10": 1.36, "Ir1–C12": 1.99, "C12–O13": 1.2, "Ir1–C14": 1.85, "C14–O15": 1.16}, "bader_charge_e": -0.42, "bader_charges_e": {"Ir1": 0.39, "C2": -0.07, "C4": -0.07, "C6": -0.08, "C8": -0.04, "C10": -0.04, "C12": 0.78, "O13": -1.13, "C14": 0.94, "O15": -1.13}, "work_function_eV": {"the_layer_alone": 3.64, "with_it": 3.99}, "wavenumbers_cm-1": "48 57 72 92 104 130 132 148 192 223 258 341 405 414 462 475 498 536 613 625 646 741 753 788 896 911 920 977 1000 1020 1037 1048 1093 1203 1229 1265 1338 1518 1705 1949 2906 2940 2971 3064 3086", "to_the_nearest_spectators_Å": ["C10–H(l) 2.48", "H9–H(l) 2.49", "O13–H(l) 2.66"], "structure_Å": "Ir1 0.00 0.00 0.84; C2 -0.46 -1.40 2.45; H3 -0.64 -0.76 3.33; C4 -1.63 -2.22 1.99; H5 -2.56 -2.06 2.55; C6 -1.19 -3.66 1.91; H7 -1.79 -4.34 2.54; C8 0.24 -3.63 2.28; H9 0.86 -4.53 2.31; C10 0.64 -2.38 2.60; H11 1.64 -2.09 2.94; C12 -1.25 1.40 1.51; O13 -1.24 2.17 2.42; C14 1.31 0.60 2.00; O15 2.00 0.92 2.88; Ir(s) -0.46 1.46 -1.63; Ir(s) 0.07 -1.21 -1.64; Ir(s) 1.97 0.58 -0.96; Ir(s) -2.58 1.10 0.01; Ir(s) -2.04 -1.69 -0.05; Ir(s) -1.63 -4.29 -0.09; H(l) 2.63 -3.37 1.51; H(l) 1.84 -6.44 1.04; H(l) -0.26 4.20 1.02"}, "doubts": ["Some of these results are doubtful; see the notes after them."], "notes_on_the_results": {"doubts": ["IrCp(CO)2* on the clean face has a ring that lies on the slab, and holds its Ir by only one carbon, so it's well on the way to splitting.", "IrCp(CO)2* on the clean face has a pose 0.35 eV lower in rev-vdW-DF2 that counts as broken, though its Ir–C distance is only 2.79 Å, so its energy depends on where a bond is taken to end.", "In rev-vdW-DF2 3 of 5 starts of IrCp(CO)2* on the clean face didn't stay as they were. The lowest of those became Ir(CO)2* + (Cp)*, 0.52 eV below the given state, which may be short-lived.", "On PET-MAD 21 of 112 starts of IrCp(CO)2* on the clean face broke up, so it may split as it lands. Its state is only the lowest that stayed whole."]}, "run_times": ["a search for a fragment's layers with the learned potential PET-MAD (200 atoms): 4,865 s on 16 vCPUs (AMD EPYC).", "anneals by molecular dynamics, and relaxations with a learned potential, and not DFT (148 atoms): 34 s on one shared H100.", "relaxations with a learned potential, and not DFT, 2 runs (148 to 163 atoms): 1 to 3 s each on one shared H100.", "rev-vdW-DF2 relaxation of a slab in our DFT code, 8 runs (148 to 163 atoms): 391 to 1,441 s each on 16 vCPUs (AMD EPYC, Intel Xeon).", "rev-vdW-DF2 single point on a slab in our DFT code, with a search for lower electronic states, 6 runs (148 to 163 atoms): 125 to 695 s each on 16 vCPUs (AMD EPYC, Intel Xeon).", "a search for a fragment's poses with the learned potential PET-MAD (135 atoms): 1,987 s on 16 vCPUs (AMD EPYC).", "a search for a fragment's poses among spectators with the learned potential PET-MAD (163 atoms): 2,000 s on 16 vCPUs (AMD EPYC).", "r²SCAN+rVV10 single point on a slab in our DFT code, with a search for lower electronic states, 4 runs (148 to 163 atoms): 312 to 453 s each on 16 vCPUs (AMD EPYC).", "optB88-vdW single point on a slab in our DFT code, with a search for lower electronic states, 4 runs (148 to 163 atoms): 103 to 171 s each on 16 vCPUs (AMD EPYC).", "RPBE single point on a slab in our DFT code, with a search for lower electronic states, 4 runs (148 to 163 atoms): 74 to 207 s each on 16 vCPUs (AMD EPYC, Intel Xeon).", "rev-vdW-DF2 force constants of an adsorbate by finite differences in our DFT code, 3 runs (163 atoms): 1,501 to 2,144 s each on 16 vCPUs (AMD EPYC, Intel Xeon).", "rev-vdW-DF2 relaxation with a molecule's height held in our DFT code, with the learned potential PET-MAD choosing the steps, 2 runs (163 atoms): 851 to 4,828 s each on 16 vCPUs (AMD EPYC, Intel Xeon).", "a run of our DFT code that needed more memory (163 atoms): 2,374 s on 16 vCPUs (Intel Xeon).", "rev-vdW-DF2 single point on a slab in our DFT code, with a search for lower electronic states (163 atoms): 411 s on 32 vCPUs (AMD EPYC)."]}